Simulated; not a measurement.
{"formula": "HgCN2", "space_group": "P2_1/c", "property": "surface energy and band edges", "of": {"face": "(0 0 1)", "termination": "N, with N at 0.24 Å and C at 0.34 Å beneath it as cut"}, "method": {"name": "r²SCAN+rVV10 on a slab, with HSE06 for the band edges that are marked so", "program": "dft", "known_error": "In our tests on ten faces, ionisation energies were on average 0.4 eV off in HSE06 and 0.8 in r²SCAN, and up to 1.1 and 1.7 too low (MgO), and seven faces' affinities 0.3 and 0.4 eV off on average, and up to 0.9 and 1.2; the surface energy is untested."}, "notes": ["Layers, chains or molecules can stay where the learned potential left them, with forces under the limit, so the outer atoms' moves are unsure.", "The cut breaks only long contacts, 10.4 Hg–N (2.71 to 2.91 Å) per nm², for the two new faces together.", "The slab is bare and stoichiometric. A learned potential (PET-OMat) chose its cut and starting positions, from which r²SCAN+rVV10 relaxed it, with its middle held. A reconstruction may have been missed.", "The values leave out spin–orbit coupling.", "The remaining notes are on the crystal's structure and ground state.", "The gap in r²SCAN+rVV10 is typically 20 to 30% too narrow, by our tests."], "caution": "The crystal's structure or ground state is in some doubt; see the notes after the results.", "values": {"surface_energy_J_per_m2": 0.24, "ionisation_energy_eV": 5.27, "electron_affinity_eV": 3.07, "ionisation_energy_hse06_eV": 5.7, "electron_affinity_hse06_eV": 2.48, "gap_at_face_eV": 2.2, "tensile_surface_stress_averaged_over_directions_N_per_m": 0.0, "outer_atoms_move_out_from_slab_middle_A": {"N": -0.81}}, "structure": {"cell": {"a": 5.488, "b": 6.997, "c": 6.725, "beta": 111.48}, "sites": [["Hg", "4e", 0.0075, 0.1138, 0.2557], ["C", "4e", 0.434, 0.6386, 0.7753], ["N", "4e", 0.1835, 0.6385, 0.7086], ["N", "4e", 0.3344, 0.1365, 0.6702]], "relaxed_in": "r²SCAN+rVV10", "starting_structure": "a calculated one from the Materials Project", "slab": {"atoms": 48, "thickness_A": 18.8, "surface_cell": {"a": 5.49, "b": 7.0, "gamma": 90.0}}}, "ground_state": {"method": "r²SCAN+rVV10", "program": "dft", "energy_above_hull_meV_per_atom": 439, "magnetic_order": "none"}, "notes_on_the_results": {"notes": ["The remaining notes are on the crystal's structure and ground state.", "Another structure of this formula, one from the Materials Project in space group Pbca, lies 29 meV per atom below the crystal."]}, "run_times": {"this_property": ["The learned potential PET-OMat, first guess at the structure, which DFT may not use (16 atoms): 11 s on 4 vCPUs (AMD EPYC).", "The learned potential PET-OMat, screening and relaxations of candidate slabs, 3 runs (at most 128 atoms): from 3.3 min (1 face) to 11 min (15 faces) on 16 vCPUs (AMD EPYC), summing to 18 min.", "r²SCAN+rVV10 relaxation in a fixed cell, 6 runs (cell with vacuum): from 26 s (32 atoms, 9 k-points, 8 steps) to 95 s (48 atoms, 9 k-points, 27 steps) on 16 vCPUs (AMD EPYC), summing to 5.4 min.", "r²SCAN+rVV10 single point, 8 runs (cell with vacuum): from 11 s (32 atoms, 6 k-points) to 41 s (80 atoms, 12 k-points) on 16 vCPUs (AMD EPYC), summing to 2.7 min.", "r²SCAN+rVV10 single point, 4 runs: from 8 s (16 atoms, 48 k-points) to 23 s (32 atoms, 6 k-points, cell with vacuum) on 4 vCPUs (AMD EPYC), summing to 51 s.", "r²SCAN+rVV10 single point with band energies, 3 runs (12 k-points, cell with vacuum): from 33 s (48 atoms, bands at 29 k-points) to 70 s (80 atoms, bands at 22 k-points) on 16 vCPUs (AMD EPYC), summing to 2.9 min.", "r²SCAN+rVV10 single point with band energies, 2 runs (16 atoms, bands at 1 k-point): 7 s (40 k-points) and 8 s (36 k-points) on 4 vCPUs (AMD EPYC).", "HSE06 single point with band energies (16 atoms, 40 k-points, bands at 3 k-points): 31 s on 16 vCPUs (AMD EPYC).", "HSE06 single point, 3 runs (6 k-points, cell with vacuum): from 3.9 min (32 atoms) to 18 min (48 atoms) on 16 vCPUs (AMD EPYC), summing to 26 min.", "Together these used 15 vCPU-hours.", "These runs were for 3 cuts of its faces together."]}}